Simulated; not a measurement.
{"formula": "LiZnN", "space_group": "F-43m", "property": "relaxed structure and ground state", "method": {"name": "r²SCAN", "program": "dft", "in_general": "The crystal is relaxed with density functional theory in a plane-wave PAW code, using r²SCAN, a meta-GGA functional, with spin. DFT starts from a learned potential's guess (PET-MAD or PET-OMat) where that lies near the starting structure, and from the starting structure too where the guess goes far. A few collinear magnetic orders are tried wherever a moment survives, and the relaxation keeps the starting symmetry unless such an order lowers it. All this is at 0 K, for perfectly ordered crystals, without zero-point energy, spin–orbit coupling, a Hubbard U or long-range dispersion forces."}, "values": {"volume_Å3_per_atom": 9.59, "density_g_per_cm3": 4.98, "formation_energy_eV_per_atom": -0.389, "cohesive_energy_eV_per_atom": 3.0, "band_gap_eV": 1.05, "least_direct_gap_eV": 1.05, "magnetic_order": "none"}, "structure": {"cell": {"a": 4.863}, "sites": [["Li", "4a", 0, 0, 0], ["Zn", "4b", 0.5, 0.5, 0.5], ["N", "4c", 0.25, 0.25, 0.25]], "relaxed_in": "r²SCAN", "starting_structure": "a measured one from the Crystallography Open Database", "before_relaxation": {"space_group": "F-43m", "cell": {"a": 4.877}, "sites": [["Li", "4a", 0, 0, 0], ["Zn", "4b", 0.5, 0.5, 0.5], ["N", "4c", 0.25, 0.25, 0.25]]}}, "measured": ["Measured at an unlisted temperature: a = 4.877 Å (Juza and Hund, Naturwissenschaften 33, 121, 1946; COD 1528616). Cells that old were often given in kX units, and so may be 0.2% too short. The relaxed volume is 0.9% smaller."], "notes_on_the_results": {"notes": ["Relaxed LiZnN: space group F-43m, 3 atoms in the primitive cell, 9.59 Å³ per atom, 4.98 g/cm³", "Neighbours: Li has 4 N at 2.11 Å and 6 Zn at 2.43 Å [LiN₄ tetrahedron]. Zn has 4 N at 2.11 Å and 6 Li at 2.43 Å [ZnN₄ tetrahedron]. N has 4 Zn at 2.11 Å and 4 Li at 2.11 Å [NZn₄Li₄ cube]. The shortest Li–Li distance is 3.44 Å and Zn–Zn 3.44 Å.", "Formation energy: −0.389 eV per atom, from bcc Li (space group Im-3m), hcp Zn (space group P6_3/mmc) and N₂ molecules.", "Magnetism: no moments survive from a start with parallel spins.", "Band gap (r²SCAN): 1.05 eV, direct, at Γ."]}, "run_times": {"this_calculation": ["r²SCAN single point, 2 runs (3 atoms): 3 s (11×11×11 k-mesh) and 4 s (7×7×7 k-mesh, spin-polarised) on 4 vCPUs.", "r²SCAN relaxation (3 atoms, 7×7×7 k-mesh, 5 steps): 4 s on 4 vCPUs (Intel Xeon).", "r²SCAN single point with band energies, 2 runs (3 atoms, 7×7×7 k-mesh): 4 s (bands at 72 k-points) and 5 s (bands at 2 k-points) on 4 vCPUs (Intel Xeon).", "Together these used 80 vCPU-seconds."]}}